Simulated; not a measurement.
{"material": "CdSe/In₀.₈₇₅Ga₀.₁₂₅As on In₀.₈₇₅Ga₀.₁₂₅As(110)", "family": "junctions between semiconductors of different families", "design": {"substrate": "In0.875Ga0.125As", "face": "110", "first": "CdSe", "second": "In0.875Ga0.125As"}, "junction": "CdSe/In₀.₈₇₅Ga₀.₁₂₅As on In₀.₈₇₅Ga₀.₁₂₅As(110)", "substrate": "In0.875Ga0.125As", "face": "110", "method": "VASP. Each layer is strained to the substrate's lattice and relaxed in r²SCAN+rVV10. Its band edges are HSE06's, plus the shift that spin–orbit coupling gives the valence edge in r²SCAN. A superlattice of the two, relaxed in r²SCAN, lines them up. An alloy's conduction edge is the centre of its lowest unfolded valley. Its valence edge comes from the centre of its cell's three top levels, split again by the standard three-band formula, with its parents' calculated splitting under this strain and the cell's own strength of spin–orbit coupling.", "check_against_measurements": {"summary": "Against 14 measured junctions between families, the barrier for holes missed by 0.38 eV on average and by up to 0.75. Ten have germanium or its tin alloy as one side, six of them from one laboratory, and all ten steps came out too large in size. Only two join a III–V to a II–VI, and both came out about 0.2 eV too small. The other two, with silicon and copper chloride, came out 0.6 eV too small, and silicon-rich layers were left out of these rules after that was seen. Ten were measured on (001), where the offset depends on the interface's make-up, and all were calculated on (110). Barriers for electrons missed by 0.34 on average, their changes were no better than predicting none, and the gaps weren't scored.", "properties": {"barrier for holes": {"bar": "missed, with values 0.38 eV off on average against a bar of 0.34, though its error in a change is 0.17 where predicting no change has 0.49", "least_change_taken_as_resolved": "0.65 eV"}}, "failed": {"barrier for electrons": "an error in a change of 0.34 eV, against a bar of 0.17 and 0.33 for predicting no change"}}, "limits": "The atoms are at rest and the interfaces abrupt. Each layer is taken as coherent and uniform, whether or not it could be grown so. This method's gaps are mostly too small, by up to about 0.3 eV in cubic III–V compounds, 0.5 in cubic II–VI ones and 0.9 in ZnO, so it can close a narrow gap that is really open. Real interfaces between families mix and dope each other, which is left out. Against the centre of the top levels in cells of 256 atoms, in r²SCAN without spin–orbit coupling, an alloy's valence edge was mostly within 0.04 eV, but up to 0.12 too low in alloys of very unlike anions, whose highest, partly localised level lay up to 0.18 above it. The small cell also mixes the valleys, so the conduction edge can lie 0.3 eV above the cell's lowest level, and is then uncertain by about 0.1.", "definition": "A barrier is the step in energy that a carrier meets in passing from the first layer into the second, as the mean of the superlattice's two interfaces. For electrons it is the second layer's conduction edge less the first's, and for holes the first layer's valence edge less the second's.", "barriers_eV": {"HSE06": {"electrons": -0.257, "holes": -0.768}, "HSE06 with spin–orbit coupling": {"electrons": -0.257, "holes": -0.771}}, "alignment_as_calculated": "of type I, with both carriers in the second layer, though its smaller barrier is near enough to zero for the method's error to change the type", "first_layer": {"material": "CdSe", "cell": "four atoms", "unstrained_a_by_Vegards_law_A": 6.115, "mean_strain_in_plane_percent": -1.36, "strain_along_growth_axis_percent": 1.53, "mean_tensile_stress_in_plane_GPa": -1.0, "mean_bond_lengths_A": {"Cd–Se": 2.638}, "band_gap_eV": {"HSE06": 1.474, "HSE06 with spin–orbit coupling": 1.369}, "HSE06_valleys_above_conduction_edge_eV": {"Γ": [0.0], "L": [1.94, 1.94, 1.75, 1.75], "X": [2.45, 2.45, 2.33], "Δ": [2.55, 2.55, 2.45]}, "r2SCAN_splitting_of_top_two_valence_bands_eV": 0.074, "structure_before_relaxing": {"cell_A": [[4.265, 0.0, 0.0], [0.0, 6.032, 0.0], [0.0, 0.0, 4.36]], "symbols": ["Cd", "Se", "Cd", "Se"], "positions_A": [[0.0, 0.0, 1.09], [0.0, 1.508, 3.27], [2.133, 3.016, 3.27], [2.133, 4.524, 1.09]]}, "structure_after_relaxing": {"cell_A": [[4.265, 0.0, 0.0], [0.0, 6.032, 0.0], [0.0, 0.0, 4.39]], "symbols": ["Cd", "Se", "Cd", "Se"], "positions_A": [[0.0, 0.019, 1.098], [-0.0, 1.489, 3.293], [2.133, 3.035, 3.293], [2.133, 4.505, 1.098]]}}, "second_layer": {"material": "In0.875Ga0.125As", "cell": "one special quasirandom structure of 32 atoms", "unstrained_a_by_Vegards_law_A": 6.032, "mean_strain_in_plane_percent": 0.0, "strain_along_growth_axis_percent": 0.01, "mean_tensile_stress_in_plane_GPa": -0.0, "mean_bond_lengths_A": {"Ga–As": 2.49, "In–As": 2.631}, "band_gap_eV": {"HSE06": 0.449, "HSE06 with spin–orbit coupling": 0.34}, "HSE06_valleys_above_conduction_edge_eV": {"Γ": [0.0], "L": [1.14, 1.13, 1.12, 1.13], "X": [1.68, 1.68, 1.65], "Δ": [1.73, 1.74, 1.71]}, "splitting_of_top_two_valence_bands_from_its_parents_under_this_strain_eV": 0.0, "small_cells_own_highest_level_above_the_valence_edge_eV": 0.005, "structure_before_relaxing": {"cell_A": [[8.531, 0.0, 0.0], [0.0, 12.064, 0.0], [0.0, 0.0, 8.531]], "symbols": ["In", "As", "In", "As", "In", "As", "In", "As", "In", "As", "In", "As", "In", "As", "In", "As", "In", "As", "In", "As", "Ga", "As", "In", "As", "In", "As", "In", "As", "In", "As", "Ga", "As"], "positions_A": [[0.0, 0.0, 1.066], [0.0, 1.508, 3.199], [2.133, 3.016, 3.199], [2.133, 4.524, 1.066], [0.0, 0.0, 5.332], [0.0, 1.508, 7.464], [2.133, 3.016, 7.464], [2.133, 4.524, 5.332], [0.0, 6.032, 1.066], [0.0, 7.54, 3.199], [2.133, 9.048, 3.199], [2.133, 10.556, 1.066], [0.0, 6.032, 5.332], [0.0, 7.54, 7.464], [2.133, 9.048, 7.464], [2.133, 10.556, 5.332], [4.265, 0.0, 1.066], [4.265, 1.508, 3.199], [6.398, 3.016, 3.199], [6.398, 4.524, 1.066], [4.265, 0.0, 5.332], [4.265, 1.508, 7.464], [6.398, 3.016, 7.464], [6.398, 4.524, 5.332], [4.265, 6.032, 1.066], [4.265, 7.54, 3.199], [6.398, 9.048, 3.199], [6.398, 10.556, 1.066], [4.265, 6.032, 5.332], [4.265, 7.54, 7.464], [6.398, 9.048, 7.464], [6.398, 10.556, 5.332]]}, "structure_after_relaxing": {"cell_A": [[8.531, 0.0, 0.0], [0.0, 12.064, 0.0], [0.0, 0.0, 8.531]], "symbols": ["In", "As", "In", "As", "In", "As", "In", "As", "In", "As", "In", "As", "In", "As", "In", "As", "In", "As", "In", "As", "Ga", "As", "In", "As", "In", "As", "In", "As", "In", "As", "Ga", "As"], "positions_A": [[-0.022, -0.029, 1.048], [-0.007, 1.478, 3.199], [2.156, 2.987, 3.218], [2.142, 4.524, 1.057], [-0.018, -0.029, 5.35], [0.002, 1.508, 7.465], [2.155, 2.995, 7.447], [2.133, 4.554, 5.342], [-0.019, 6.061, 1.043], [0.001, 7.57, 3.206], [2.151, 9.077, 3.222], [2.131, 10.556, 1.068], [-0.018, 6.068, 5.351], [-0.103, 7.659, 7.451], [2.147, 9.075, 7.446], [2.23, 10.641, 5.335], [4.285, -0.026, 1.051], [4.279, 1.389, 3.301], [6.379, 2.98, 3.218], [6.388, 4.494, 1.066], [4.283, -0.032, 5.354], [4.265, 1.418, 7.367], [6.377, 2.987, 7.446], [6.399, 4.524, 5.331], [4.283, 6.053, 1.044], [4.266, 7.54, 3.198], [6.381, 9.077, 3.217], [6.395, 10.47, 0.968], [4.284, 6.061, 5.353], [4.362, 7.629, 7.465], [6.374, 9.079, 7.447], [6.302, 10.556, 5.428]]}}, "superlattice_before_relaxing": {"cell_A": [[8.531, 0.0, 0.0], [0.0, 12.064, 0.0], [0.0, 0.0, 34.624]], "symbols": ["Cd", "Se", "Cd", "Se", "Cd", "Se", "Cd", "Se", "Cd", "Se", "Cd", "Se", "Cd", "Se", "Cd", "Se", "Cd", "Se", "Cd", "Se", "Cd", "Se", "Cd", "Se", "Cd", "Se", "Cd", "Se", "Cd", "Se", "Cd", "Se", "Cd", "Se", "Cd", "Se", "Cd", "Se", "Cd", "Se", "Cd", "Se", "Cd", "Se", "Cd", "Se", "Cd", "Se", "Cd", "Se", "Cd", "Se", "Cd", "Se", "Cd", "Se", "Cd", "Se", "Cd", "Se", "Cd", "Se", "Cd", "Se", "In", "As", "In", "As", "In", "As", "In", "As", "In", "As", "In", "As", "In", "As", "In", "As", "In", "As", "In", "As", "Ga", "As", "In", "As", "In", "As", "In", "As", "In", "As", "Ga", "As", "In", "As", "In", "As", "In", "As", "In", "As", "In", "As", "In", "As", "In", "As", "In", "As", "In", "As", "In", "As", "Ga", "As", "In", "As", "In", "As", "In", "As", "In", "As", "Ga", "As"], "positions_A": [[0.0, 0.019, 1.098], [0.0, 1.489, 3.293], [2.133, 3.035, 3.293], [2.133, 4.505, 1.098], [0.0, 0.019, 5.488], [0.0, 1.489, 7.683], [2.133, 3.035, 7.683], [2.133, 4.505, 5.488], [0.0, 0.019, 9.878], [0.0, 1.489, 12.073], [2.133, 3.035, 12.073], [2.133, 4.505, 9.878], [0.0, 0.019, 14.269], [0.0, 1.489, 16.464], [2.133, 3.035, 16.464], [2.133, 4.505, 14.269], [0.0, 6.051, 1.098], [0.0, 7.521, 3.293], [2.133, 9.067, 3.293], [2.133, 10.537, 1.098], [0.0, 6.051, 5.488], [0.0, 7.521, 7.683], [2.133, 9.067, 7.683], [2.133, 10.537, 5.488], [0.0, 6.051, 9.878], [0.0, 7.521, 12.073], [2.133, 9.067, 12.073], [2.133, 10.537, 9.878], [0.0, 6.051, 14.269], [0.0, 7.521, 16.464], [2.133, 9.067, 16.464], [2.133, 10.537, 14.269], [4.265, 0.019, 1.098], [4.265, 1.489, 3.293], [6.398, 3.035, 3.293], [6.398, 4.505, 1.098], [4.265, 0.019, 5.488], [4.265, 1.489, 7.683], [6.398, 3.035, 7.683], [6.398, 4.505, 5.488], [4.265, 0.019, 9.878], [4.265, 1.489, 12.073], [6.398, 3.035, 12.073], [6.398, 4.505, 9.878], [4.265, 0.019, 14.269], [4.265, 1.489, 16.464], [6.398, 3.035, 16.464], [6.398, 4.505, 14.269], [4.265, 6.051, 1.098], [4.265, 7.521, 3.293], [6.398, 9.067, 3.293], [6.398, 10.537, 1.098], [4.265, 6.051, 5.488], [4.265, 7.521, 7.683], [6.398, 9.067, 7.683], [6.398, 10.537, 5.488], [4.265, 6.051, 9.878], [4.265, 7.521, 12.073], [6.398, 9.067, 12.073], [6.398, 10.537, 9.878], [4.265, 6.051, 14.269], [4.265, 7.521, 16.464], [6.398, 9.067, 16.464], [6.398, 10.537, 14.269], [8.508, 12.035, 18.609], [8.524, 1.478, 20.76], [2.156, 2.987, 20.78], [2.142, 4.524, 18.618], [8.512, 12.035, 22.911], [0.002, 1.508, 25.026], [2.155, 2.995, 25.009], [2.133, 4.554, 22.903], [8.512, 6.061, 18.604], [0.001, 7.57, 20.768], [2.151, 9.077, 20.783], [2.131, 10.556, 18.629], [8.513, 6.068, 22.913], [8.428, 7.659, 25.013], [2.147, 9.075, 25.007], [2.23, 10.641, 22.896], [4.285, 12.038, 18.612], [4.279, 1.389, 20.863], [6.379, 2.98, 20.779], [6.388, 4.494, 18.628], [4.283, 12.032, 22.915], [4.265, 1.418, 24.928], [6.377, 2.987, 25.008], [6.399, 4.524, 22.893], [4.283, 6.053, 18.606], [4.266, 7.54, 20.759], [6.381, 9.077, 20.778], [6.395, 10.47, 18.529], [4.284, 6.061, 22.914], [4.362, 7.629, 25.027], [6.374, 9.079, 25.008], [6.302, 10.556, 22.989], [8.508, 12.035, 27.141], [8.524, 1.478, 29.292], [2.156, 2.987, 29.311], [2.142, 4.524, 27.15], [8.512, 12.035, 31.443], [0.002, 1.508, 33.558], [2.155, 2.995, 33.54], [2.133, 4.554, 31.435], [8.512, 6.061, 27.136], [0.001, 7.57, 29.299], [2.151, 9.077, 29.314], [2.131, 10.556, 27.161], [8.513, 6.068, 31.444], [8.428, 7.659, 33.544], [2.147, 9.075, 33.539], [2.23, 10.641, 31.427], [4.285, 12.038, 27.144], [4.279, 1.389, 29.394], [6.379, 2.98, 29.31], [6.388, 4.494, 27.159], [4.283, 12.032, 31.447], [4.265, 1.418, 33.46], [6.377, 2.987, 33.539], [6.399, 4.524, 31.424], [4.283, 6.053, 27.137], [4.266, 7.54, 29.29], [6.381, 9.077, 29.31], [6.395, 10.47, 27.061], [4.284, 6.061, 31.446], [4.362, 7.629, 33.558], [6.374, 9.079, 33.54], [6.302, 10.556, 31.52]]}, "superlattice_after_relaxing": {"cell_A": [[8.531, 0.0, 0.0], [0.0, 12.064, 0.0], [0.0, 0.0, 34.624]], "symbols": ["Cd", "Se", "Cd", "Se", "Cd", "Se", "Cd", "Se", "Cd", "Se", "Cd", "Se", "Cd", "Se", "Cd", "Se", "Cd", "Se", "Cd", "Se", "Cd", "Se", "Cd", "Se", "Cd", "Se", "Cd", "Se", "Cd", "Se", "Cd", "Se", "Cd", "Se", "Cd", "Se", "Cd", "Se", "Cd", "Se", "Cd", "Se", "Cd", "Se", "Cd", "Se", "Cd", "Se", "Cd", "Se", "Cd", "Se", "Cd", "Se", "Cd", "Se", "Cd", "Se", "Cd", "Se", "Cd", "Se", "Cd", "Se", "In", "As", "In", "As", "In", "As", "In", "As", "In", "As", "In", "As", "In", "As", "In", "As", "In", "As", "In", "As", "Ga", "As", "In", "As", "In", "As", "In", "As", "In", "As", "Ga", "As", "In", "As", "In", "As", "In", "As", "In", "As", "In", "As", "In", "As", "In", "As", "In", "As", "In", "As", "In", "As", "Ga", "As", "In", "As", "In", "As", "In", "As", "In", "As", "Ga", "As"], "positions_A": [[-0.027, -0.036, 1.052], [-0.004, 1.384, 3.289], [2.13, 2.939, 3.231], [2.131, 4.502, 1.068], [-0.003, -0.077, 5.486], [-0.0, 1.385, 7.678], [2.136, 2.929, 7.652], [2.132, 4.386, 5.447], [-0.001, -0.09, 9.869], [0.002, 1.375, 12.065], [2.137, 2.92, 12.044], [2.134, 4.396, 9.852], [0.0, -0.109, 14.252], [0.003, 1.427, 16.422], [2.135, 3.022, 16.517], [2.136, 4.385, 14.242], [-0.034, 6.095, 0.962], [-0.005, 7.397, 3.282], [2.126, 8.937, 3.312], [2.132, 10.481, 1.152], [0.001, 5.939, 5.481], [0.0, 7.418, 7.668], [2.134, 8.966, 7.664], [2.133, 10.444, 5.477], [0.002, 5.95, 9.869], [0.002, 7.414, 12.069], [2.136, 8.96, 12.046], [2.136, 10.433, 9.858], [0.004, 5.931, 14.258], [0.003, 7.43, 16.459], [2.133, 9.031, 16.5], [2.138, 10.42, 14.242], [4.28, -0.02, 0.977], [4.263, 1.38, 3.237], [6.395, 2.929, 3.278], [6.389, 4.449, 1.096], [4.267, -0.072, 5.449], [4.267, 1.376, 7.661], [6.396, 2.928, 7.666], [6.397, 4.395, 5.472], [4.27, -0.084, 9.868], [4.268, 1.368, 12.078], [6.398, 2.919, 12.043], [6.399, 4.399, 9.858], [4.271, -0.098, 14.285], [4.271, 1.427, 16.473], [6.404, 3.023, 16.503], [6.401, 4.389, 14.234], [4.288, 6.084, 1.019], [4.267, 7.412, 3.312], [6.4, 8.95, 3.227], [6.388, 10.4, 0.979], [4.263, 5.937, 5.496], [4.267, 7.419, 7.676], [6.399, 8.972, 7.629], [6.397, 10.434, 5.421], [4.267, 5.948, 9.869], [4.269, 7.415, 12.064], [6.4, 8.965, 12.046], [6.399, 10.424, 9.842], [4.268, 5.928, 14.247], [4.271, 7.443, 16.432], [6.406, 9.038, 16.534], [6.399, 10.411, 14.258], [8.537, 12.091, 18.679], [8.533, 1.594, 20.776], [2.161, 3.097, 20.835], [2.142, 4.531, 18.635], [8.514, 12.134, 22.92], [0.002, 1.612, 25.035], [2.152, 3.105, 25.035], [2.134, 4.678, 22.941], [8.538, 6.036, 18.734], [0.005, 7.691, 20.774], [2.156, 9.203, 20.764], [2.138, 10.608, 18.566], [8.51, 6.186, 22.922], [8.424, 7.767, 25.029], [2.145, 9.177, 25.025], [2.232, 10.737, 22.907], [4.267, 12.087, 18.74], [4.277, 1.507, 20.923], [6.381, 3.091, 20.784], [6.399, 4.545, 18.609], [4.282, 12.132, 22.956], [4.263, 1.531, 24.953], [6.379, 3.096, 25.022], [6.401, 4.633, 22.904], [4.267, 6.035, 18.685], [4.269, 7.653, 20.741], [6.382, 9.199, 20.82], [6.402, 10.606, 18.614], [4.289, 6.18, 22.91], [4.364, 7.735, 25.037], [6.373, 9.189, 25.047], [6.303, 10.658, 23.035], [8.509, 12.144, 27.156], [8.521, 1.582, 29.311], [2.152, 3.092, 29.335], [2.139, 4.63, 27.176], [8.508, 12.155, 31.475], [-0.001, 1.556, 33.63], [2.145, 3.015, 33.486], [2.128, 4.663, 31.46], [8.509, 6.164, 27.145], [-0.001, 7.668, 29.307], [2.147, 9.178, 29.338], [2.13, 10.659, 27.181], [8.51, 6.183, 31.462], [8.423, 7.749, 33.561], [2.149, 9.118, 33.501], [2.224, 10.755, 31.451], [4.281, 12.144, 27.16], [4.276, 1.497, 29.399], [6.378, 3.088, 29.334], [6.386, 4.597, 27.178], [4.277, 12.144, 31.446], [4.26, 1.474, 33.469], [6.379, 3.003, 33.491], [6.397, 4.634, 31.453], [4.281, 6.157, 27.147], [4.262, 7.638, 29.305], [6.379, 9.174, 29.33], [6.393, 10.58, 27.093], [4.279, 6.174, 31.474], [4.361, 7.7, 33.599], [6.366, 9.117, 33.469], [6.299, 10.669, 31.526]]}, "run_times": ["r²SCAN+rVV10 relaxation of a strained layer in VASP, 2 runs (4 to 32 atoms): 357 to 1,211 s each on 16 vCPUs (AMD EPYC).", "r²SCAN and HSE06 levels of a strained layer in VASP, 2 runs (4 to 32 atoms): 120 to 1,568 s each on 16 vCPUs (AMD EPYC).", "r²SCAN levels of a strained layer, without and with spin–orbit coupling, in VASP, 2 runs (4 to 32 atoms): 49 to 868 s each on 16 vCPUs (AMD EPYC).", "r²SCAN relaxation of the superlattice in VASP (128 atoms): 4,707 s on 60 vCPUs (AMD EPYC)."]}